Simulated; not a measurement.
{"formula": "Bi2NiTiO6", "space_group": "R3", "property": "band gap", "method": {"name": "HSE06, without phonons or spin–orbit coupling, but for the values that name the coupling", "program": "dft", "known_error": "In our tests on 44 magnetic insulators of 3d metals, HSE06 missed the measured gap, mostly an edge of absorption, by 0.7 eV on average, and was usually too wide."}, "notes": ["Whether the gap is direct is judged in the zone of the magnetic cell, which is twice as large as the crystal's primitive cell and folds its bands.", "Excitations within a partly filled d shell can absorb light far below this gap.", "That is with the moments along c, and is only an estimate, since a magnet's band edges may be other states in the two methods.", "The remaining notes are on the crystal's structure and ground state.", "r²SCAN+U can choose the wrong magnetic order, or give one to a crystal that really has none."], "structure": {"cell": {"a": 5.577, "c": 13.894}, "sites": [["Bi", "3a", 0, 0, 0], ["Bi", "3a", 0, 0, 0.4938], ["Ni", "3a", 0, 0, 0.716], ["Ti", "3a", 0, 0, 0.2193], ["O", "9b", 0.1025, 0.3621, 0.7847], ["O", "9b", 0.1065, 0.768, 0.2828]], "relaxed_in": "r²SCAN+U (U = 2.4 eV on Ni and 1.4 eV on Ti)", "starting_structure": "a calculated one from the Alexandria database"}, "values": {"band_gap_eV": 3.76, "gap_type": "direct", "least_direct_gap_eV": 3.76, "band_gap_with_spin_orbit_eV": 3.47, "sizes_of_the_largest_moments_within_atomic_spheres_μB": {"Ni": 1.71}}, "ground_state": {"method": "r²SCAN+U", "program": "dft", "energy_above_hull_meV_per_atom": 27, "band_gap_eV": 2.97, "band_gap_with_spin_orbit_eV": 2.68, "magnetic_order": "antiferromagnetic"}, "notes_on_the_results": {"notes": ["The gap with spin–orbit coupling is HSE06's, less the 0.29 eV that the coupling takes from the gap in r²SCAN+U on this structure."]}, "run_times": {"this_property": ["HSE06 single point with band energies (20 atoms, 32 k-points, bands at 1 k-point, spin-polarised): 90 s on 16 vCPUs (AMD EPYC)."]}}